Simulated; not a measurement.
{"formula": "TlCl", "space_group": "Pm-3m", "property": "a first look at the phonon spectrum and its stability", "method": {"name": "harmonic phonons in a learned potential, starting from the crystal as relaxed in r²SCAN+rVV10", "program": "the learned potential PET-MAD", "settings": {"potential": "PET-MAD"}, "run_in": "PET-MAD", "by_quantity": ["highest phonon at Γ without LO–TO splitting: PET-MAD, harmonic, on a structure that the potential relaxed and DFT didn't"], "in_general": "The potential, and not DFT, relaxes the crystal. Force constants come from moving each atom in a supercell. A potential has no electric fields or spins, so the LO–TO splitting is missing. In PET-MAD, 14 of 217 non-magnetic crystals known at room temperature have imaginary modes, and nine in ten of the stable ones' entropies lie within 8% of measured ones (CRC Handbook; Robie and Hemingway, 1995). The potential gives the forces, and no DFT is run. Our own scripts relax the crystal, and find the force constants and frequencies at the calculated wavevectors. phonopy interpolates, and the scripts sum over its modes."}, "notes": ["Harmonic phonons in the learned potential PET-MAD, which learned r²SCAN, from moving each atom in a supercell at least 21 Å across. The potential itself relaxed the crystal, to 28.26 Å³ per atom, and every value here is for that structure, which DFT didn't relax. The potential has no electric fields, so a polar insulator's LO–TO splitting is missing, and the top of its spectrum may be too low.", "Dispersion: every mode's frequency in cm⁻¹ along three lines from Γ, in the reciprocal axes of the conventional cell, up to the wave that doubles the primitive cell. A point with * is interpolated."], "caution": "Some of these results are doubtful; see the notes after them.", "values": {"has_no_imaginary_phonon_by_a_learned_potential": false, "lowest_optical_phonon_at_Γ_(negative_if_imaginary)_by_a_learned_potential_in_cm⁻¹": 49, "highest_phonon_at_Γ_without_the_LO_shift_by_a_learned_potential_in_cm⁻¹": 49, "lowest_phonon_among_the_waves_that_double_the_cell_(negative_if_imaginary)_by_a_learned_potential_in_cm⁻¹": -9, "most_imaginary_phonon_(negative_or_0_if_there_is_none)_by_a_learned_potential_in_cm⁻¹": -9, "top_of_the_phonon_spectrum_by_a_learned_potential_in_cm⁻¹": 173, "mean_phonon_frequency_by_a_learned_potential_in_cm⁻¹": null, "ratio_of_the_lowest_phonon_gap's_upper_edge_to_its_lower_(1_if_there_is_no_gap)_by_a_learned_potential": null, "zero-point_energy_by_a_learned_potential_in_meV_per_atom": null, "vibrational_entropy_at_298_K_by_a_learned_potential_in_J/(K·mol_of_atoms)": null, "harmonic_heat_capacity_at_298_K_by_a_learned_potential_in_J/(K·mol_of_atoms)": null}, "structure": {"cell": {"a": 3.794}, "sites": [["Tl", "1a", 0, 0, 0], ["Cl", "1b", 0.5, 0.5, 0.5]], "relaxed_in": "r²SCAN+rVV10", "starting_structure": "a measured one from the Crystallography Open Database"}, "notes_on_the_results": {"notes": ["Stability: there are imaginary modes at 1 of the 14 wavevectors that were calculated. The lowest mode is 9i cm⁻¹ at M. It has 100% of its kinetic energy on Tl. Tl moves furthest. So in this potential the crystal would distort at 0 K. A potential can invent such a mode, and only DFT can settle it.", "At Γ the optical modes are at 49 (×3) cm⁻¹. The whole spectrum's top is 173 cm⁻¹.", "On the zone's boundary, where a wave doubles the cell, the lowest mode at each point is 9i cm⁻¹ at M, 14 cm⁻¹ at X and 45 cm⁻¹ at R.", "The following don't count as values, since they need every mode to be real. With every imaginary mode, which is 0.6% of all, taken as a real one of the same size, the sums over the zone give a mean frequency of 70 cm⁻¹, a zero-point energy of 13.0 meV per atom, and at 298 K an entropy of 57.8 and a heat capacity of 24.6 J/(K·mol of atoms).", "Along (ζ, 0, 0), ζ = 0: 0 (×3), 49 (×3); ζ = 1/8*: 11 (×2), 27, 61 (×2), 117; ζ = 1/4: 14 (×2), 50, 72 (×2), 168; ζ = 3/8*: 11 (×2), 66, 83 (×2), 171; ζ = 1/2: 14 (×2), 73, 90 (×2), 165.", "Along (ζ, ζ, 0), ζ = 0: as above; ζ = 1/8*: 13, 21, 34, 61, 68, 143; ζ = 1/4: 11, 34, 54, 74, 75, 145; ζ = 3/8*: 7i, 43, 52, 74, 87, 117; ζ = 1/2: 9i, 45 (×2), 70, 91 (×2).", "Along (ζ, ζ, ζ), ζ = 0: as above; ζ = 1/8: 22 (×2), 38, 65 (×2), 157; ζ = 1/4: 34 (×2), 48, 99 (×2), 126; ζ = 3/8: 42 (×2), 44, 114, 126 (×2); ζ = 1/2: 45 (×3), 137 (×3)."], "on_the_method": {"caveats": ["Stability: there are imaginary modes at 1 of the 14 wavevectors that were calculated.", "The following don't count as values, since they need every mode to be real. With every imaginary mode, which is 0.6% of all, taken as a real one of the same size, the sums over the zone give a mean frequency of 70 cm⁻¹, a zero-point energy of 13.0 meV per atom, and at 298 K an entropy of 57.8 and a heat capacity of 24.6 J/(K·mol of atoms)."]}}, "run_times": {"this_calculation": ["The learned potential PET-MAD, relaxation, and finite-displacement phonons in a supercell (256 atoms, 12 displacements): 22 s on 4 vCPUs (AMD EPYC).", "phonopy, phonon spectrum and thermal properties from given force constants (2 atoms): 2 s on 4 vCPUs (AMD EPYC).", "phonopy, phonon dispersion from given force constants (2 atoms): 2 s on 4 vCPUs (AMD EPYC).", "Together these used 1.7 vCPU-minutes."]}}